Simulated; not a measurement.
{"formula": "TiMoCu", "space_group": "P4/nmm", "property": "surface energy and work function", "of": {"face": "(1 0 0)", "termination": "TiMoCu, with TiMoCu at 1.57 Å beneath it as cut"}, "method": {"name": "r²SCAN on a slab", "program": "dft", "known_error": "In our r²SCAN tests, work functions were 0.2 eV too low on average and up to 0.7 (37 faces of 16 crystals), and five elements' mean surface energies within 21% of measurement; compounds' are untested."}, "notes": ["The surface stress is rough: in our test on one face of a metal, it went from 0.8 to 1.9 N/m with the mesh and the thickness.", "The slab is bare and stoichiometric. A learned potential (PET-OMat) chose its cut and starting positions, from which r²SCAN relaxed it. A reconstruction may have been missed, and no other thickness was tried."], "values": {"surface_energy_J_per_m2": 2.77, "work_function_eV": 3.73, "tensile_surface_stress_averaged_over_directions_N_per_m": 2.3, "outer_atoms_move_out_from_slab_middle_A": {"Ti": -0.1, "Mo": -0.13, "Cu": -0.07}}, "structure": {"origin_choice": 2, "cell": {"a": 3.137, "c": 8.828}, "sites": [["Ti", "2c", 0.25, 0.25, 0.232], ["Mo", "2c", 0.25, 0.25, 0.586], ["Cu", "2c", 0.25, 0.25, 0.9286]], "relaxed_in": "r²SCAN", "starting_structure": "a guess, made by putting other elements into another crystal's structure, and relaxing or resizing it with learned potentials", "slab": {"atoms": 30, "thickness_A": 15.7, "surface_cell": {"a": 3.14, "b": 8.83, "gamma": 90.0}}}, "ground_state": {"method": "r²SCAN", "program": "dft", "energy_above_hull_meV_per_atom": 0, "magnetic_order": "none"}, "notes_on_the_results": {"notes": ["The cut breaks 14.4 Mo–Mo (2.69 to 3.14 Å), 14.4 Ti–Cu (2.63 Å), 14.4 Ti–Mo (2.74 Å), 7.2 Cu–Cu (2.55 Å) and 7.2 Ti–Ti (3.14 Å) bonds per nm², for the two new faces together.", "Another cut of this face gives 2.88 J/m²."]}, "run_times": {"this_property": ["The learned potential PET-OMat, first guess at the structure, which DFT may not use (6 atoms): 8 s on 4 vCPUs (AMD EPYC).", "The learned potential PET-OMat, screening and relaxations of candidate slabs, 3 runs (at most 112 atoms): from 29 s (1 face) to 2.8 min (13 faces) on 16 vCPUs (AMD EPYC), summing to 4.0 min.", "r²SCAN relaxation in a fixed cell, 4 runs (cell with vacuum): from 19 s (12 atoms, 144 k-points, 5 steps) to 3.8 min (60 atoms, 36 k-points, 5 steps) on 16 vCPUs (Intel Xeon), summing to 6.5 min.", "r²SCAN single point, 4 runs: from 32 s (6 atoms, 2,592 k-points) to 65 s (12 atoms, 324 k-points, cell with vacuum) on 4 vCPUs (Intel Xeon), summing to 3.3 min.", "r²SCAN single point, 4 runs: from 30 s (12 atoms, 1,512 k-points) to 3.3 min (60 atoms, 72 k-points, cell with vacuum) on 16 vCPUs (Intel Xeon), summing to 6.6 min.", "Together these used 4.8 vCPU-hours.", "These runs were for 4 cuts of its faces together."]}}